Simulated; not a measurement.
{"formula": "Cs5SbS4F2", "space_group": "Amm2", "property": "electric field gradients and quadrupole couplings", "method": {"name": "r²SCAN+rVV10", "program": "dft", "known_error": "In our tests on 74 crystals, 83 quadrupole couplings of various elements lay typically 10% from the measured ones, and within 25% four times in five, though small ones can be far off."}, "notes": ["The gradients are for atoms at rest. Vzz is the tensor's principal value of largest size. A coupling is the size of eQVzz/h, for the isotope's tabulated quadrupole moment Q (Stone, IAEA, INDC(NDS)-0833, 2021). A site's number counts its element's sites in the structure's order.", "Spin–orbit coupling is left out, which can move the gradients at and beside Sb. In our tests it moved some heavy elements' by next to nothing, and Bi's in Bi₂Se₃ by over half.", "The remaining notes are on the crystal's structure and ground state.", "The gap in r²SCAN+rVV10 is typically 20 to 30% too narrow, by our tests."], "caution": "Some of these results are doubtful; see the notes after them.", "structure": {"cell": {"a": 9.03, "b": 12.32, "c": 7.836}, "sites": [["Cs", "2a", 0, 0, 0], ["Cs", "8f", 0.2263, 0.1992, 0.3934], ["Sb", "2b", 0.5, 0, 0.8947], ["S", "4c", 0.288, 0, 0.7218], ["S", "4e", 0.5, 0.1503, 0.0766], ["F", "4d", 0, 0.2128, 0.1303]], "relaxed_in": "r²SCAN+rVV10", "starting_structure": "a calculated one from the Alexandria database"}, "values": {"sites": {"Cs1": {"Vzz_1e21_V_per_m2": -11.8, "asymmetry": 0.4, "isotope": "133Cs", "quadrupole_coupling_size_MHz": 0.981, "highest_NQR_line_MHz": 0.207}, "Cs2": {"Vzz_1e21_V_per_m2": 9.4, "asymmetry": 0.47, "isotope": "133Cs", "quadrupole_coupling_size_MHz": 0.78, "highest_NQR_line_MHz": 0.163}, "Sb": {"Vzz_1e21_V_per_m2": -1.26, "asymmetry": 0.98, "isotope": "121Sb", "quadrupole_coupling_size_MHz": 16.5, "highest_NQR_line_MHz": 4.39}, "S1": {"Vzz_1e21_V_per_m2": 19.4, "asymmetry": 0.08, "isotope": "33S", "quadrupole_coupling_size_MHz": 32.5, "highest_NQR_line_MHz": 16.3}, "S2": {"Vzz_1e21_V_per_m2": 19.2, "asymmetry": 0.09, "isotope": "33S", "quadrupole_coupling_size_MHz": 32.3, "highest_NQR_line_MHz": 16.2}, "F": {"Vzz_1e21_V_per_m2": 0.32, "asymmetry": 0.7}}}, "ground_state": {"method": "r²SCAN+rVV10", "program": "dft", "energy_above_hull_meV_per_atom": 73, "magnetic_order": "none"}, "notes_on_the_results": {"notes": ["By Löwdin's projections, Sb's p orbital along the axis of Vzz holds 0.82 electrons, and the two across it 0.82 each on average. These counts move charge from anions to cations, so they compare only between sites with like neighbours, and to about 0.03 electron. In our tests an imbalance of under 0.2 electron followed the gradient poorly.", "Where the asymmetry is near 1, Vzz's sign and axis say little."]}, "run_times": {"this_property": ["r²SCAN+rVV10 single point with electric field gradients (12 atoms, 96 k-points): 36 s on 4 vCPUs (Intel Xeon).", "r²SCAN+rVV10 single point (12 atoms, 96 k-points): 74 s on 4 vCPUs (Intel Xeon).", "Together these used 7.3 vCPU-minutes."]}}